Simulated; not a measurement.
{"formula": "Na3NiH5", "space_group": "Cmcm", "property": "relaxed structure and formation energy", "method": {"name": "r²SCAN", "program": "dft", "known_error": "On compounds other than oxides and halides in our tests, it missed measured formation enthalpies by 0.06 eV per atom and volumes by 1.6% on average. Its competing phases and elements may have used any of our builds. Put on one zero, their energies agreed within 0.13 meV per atom in nine of ten, but about one magnetic run in fifty ended in another state."}, "notes": ["A learned potential took the relaxation's first steps, and DFT finished it. No distortion of lower symmetry was looked for, except any that an order of spins or orbitals brings, so the crystal may be unstable against one.", "The hull is built from a list of measured and predicted phases of these elements, in the same method. Most of those were relaxed by a learned potential and then loosely by DFT, which in a few left the potential's cell as it was.", "In our tests the cohesive energies of 22 transition metals missed by 0.4 eV per atom on average, and a compound carries its elements' errors in proportion.", "The formation energy leaves out zero-point energy, which matters with so much hydrogen.", "A label such as Na1 counts that element's sites, in the structure's order.", "The formation energy is relative to bcc Na, ferromagnetic fcc Ni and H₂ molecules."], "caution": "Some of these results are doubtful; see the notes after them.", "values": {"formation_energy_eV_per_atom": -0.248, "energy_above_hull_meV_per_atom": 9, "cohesive_energy_eV_per_atom": 2.42, "band_gap_eV": 0.58, "gap_is_direct": false, "least_direct_gap_eV": 1.04, "density_g_per_cm3": 2.29, "volume_Å3_per_atom": 10.68, "magnetic_order": "none", "dimensions_of_bonding": 3, "is_polar": false, "nearest_neighbours_Å": {"Ni–H": 1.52, "Na–H": 2.23}, "neighbours": {"Na1": "5 H (2 at 2.23, 1 at 2.31 and 2 at 2.36 Å)", "Na2": "10 H at 2.43 to 2.64 Å", "Ni": "5 H (4 at 1.52 and 1 at 1.66 Å) [NiH₅ square pyramid]", "H1": "1 Ni at 1.66 Å and 5 Na (1 at 2.31 and 4 at 2.43 Å)", "H2": "1 Ni at 1.52 Å and 5 Na (1 at 2.23, 2 at 2.59 and 2 at 2.64 Å)", "H3": "1 Ni at 1.52 Å and 5 Na (1 at 2.36, 2 at 2.52 and 2 at 2.64 Å)"}, "shortest_distances_of_other_pairs_Å": {"Na–Ni": 2.93, "Na–Na": 3.11}, "lowest_mixture_of_other_formulas": [{"formula": "Na2NiH5", "space_group": "P4/mmm", "share_of_atoms": 0.593, "formation_energy_eV_per_atom": -0.253, "structure_is_from": "Alexandria"}, {"formula": "NaH", "space_group": "Fm-3m", "share_of_atoms": 0.37, "formation_energy_eV_per_atom": -0.288, "structure_is_from": "the Materials Project"}, {"formula": "Ni", "share_of_atoms": 0.037}], "energy_above_that_mixture_meV_per_atom": 9}, "structure": {"cell": {"a": 7.536, "b": 6.89, "c": 7.402}, "sites": [["Na", "4c", 0, 0.1723, 0.25], ["Na", "8e", 0.2919, 0, 0], ["Ni", "4c", 0, 0.7472, 0.25], ["H", "4c", 0, 0.5069, 0.25], ["H", "8f", 0, 0.2048, 0.5494], ["H", "8g", 0.2002, 0.7722, 0.25]], "relaxed_in": "r²SCAN", "before_relaxation": {"source": "a calculated one from the Open Quantum Materials Database", "space_group": "Cmcm", "cell": {"a": 7.376, "b": 6.804, "c": 7.308}, "sites": [["Na", "4c", 0, 0.1726, 0.25], ["Na", "8e", 0.2892, 0, 0], ["Ni", "4c", 0, 0.75, 0.25], ["H", "4c", 0, 0.5059, 0.25], ["H", "8f", 0, 0.1978, 0.5459], ["H", "8g", 0.2055, 0.7774, 0.25]]}}, "notes_on_the_results": {"notes": ["With a gap as narrow as this crystal's, r²SCAN can put the wrong valley lowest, as it does in Ge.", "Through its 5 H, Na1 shares faces with 4 Na, edges with 4 Na, and corners with 5 Ni. Through its 10 H, Na2 shares faces with 7 Na and 2 Ni, edges with 3 Na and 2 Ni, and corners with 10 Na. Through its 5 H, Ni shares faces with 4 Na, edges with 4 Na, and corners with 5 Na.", "No other structure of this formula was found to lie lower.", "No moments survive from a start with parallel spins.", "The band gap is indirect, from Γ to the zone-boundary point k = (1, 0, 0). The least direct gap lies at Γ. Here k is in the reciprocal axes of the conventional cell.", "At its size, the gap in r²SCAN is typically 20 to 40% too narrow, by our tests, and can be under half the real one."]}, "run_times": {"relaxation_and_ground_state": ["r²SCAN single point, 3 runs (18 atoms): from 12 s (63 k-points, spin-polarised) to 14 s (192 k-points) on 4 vCPUs (AMD EPYC), summing to 39 s.", "r²SCAN relaxation (18 atoms, 108 k-points, 5 steps): 7 s on 16 vCPUs (AMD EPYC).", "r²SCAN single point with band energies (18 atoms, 108 k-points, bands at 108 k-points): 12 s on 16 vCPUs (AMD EPYC).", "r²SCAN single point with band energies (18 atoms, 108 k-points, bands at 8 k-points): 9 s on 4 vCPUs (AMD EPYC).", "Together these used 8.3 vCPU-minutes."]}}